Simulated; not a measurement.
{"material": "amorphous SiO₂/largely crystalline HfO₂ with an oxide layer of 75% Ta and 25% Y", "family": "dipole layers between amorphous silica and largely crystalline hafnia", "design": {"dopant": "Ta", "codopant": "Y", "share": 25}, "added_cations_1e14_per_cm2": {"Ta": 5.44, "Y": 1.81}, "method": "Learned potentials made this structure. NEP89 quenched the two films, and PET-MAD relaxed them, and then, with every mass set to 25 u, melted the middle of the stack at 5000 K, held it at 3200 K for 4.5 ps, cooled it to 1400 K in 9 ps and then to 100 K, and relaxed it. r²SCAN at 500 eV (PAW, Γ point, dipole correction) then relaxed it for up to 12 steps, towards 0.12 eV/Å. Atoms tagged 0 stayed where the potentials put them, and those tagged 2 moved as one body. The undoped stacks' and crystalline oxides' values were calculated beforehand in the DFT code, with the same PAW files. A threshold shift is the vacuum step of a blank, which is the same stack with a layer of HfO₂, less this stack's.", "check_against_measurements": "This method missed its check: for six elements, differences between mean shifts were 0.32 V off, where 0.25 was allowed and predicting no change gives 0.44. That supports a large change's direction, and not its size. The other quantities are unchecked. Measured with Y alone, in other stacks: −0.14 V for 0.1 nm of its oxide, and −0.22 V for 0.7 nm (Zheng et al., IEEE Transactions on Electron Devices, 2022).", "limits": "There is no silicon channel, gate metal or fixed charge, and the layer was put at the interface by hand. The potentials have no explicit long-range electrostatics. PET-MAD's energies favour large dipoles more than r²SCAN's do, so it probably exaggerates differences between layers. The slab's free faces can set its gap. The melt's height is fixed by an assumed volume for each oxide, which the added thickness mostly repeats.", "note": "This is one small glass. Its step scatters from glass to glass by 0.6 to 1.2 V, depending on the layer, so only the mean of many is a prediction. A state's shares are as the DFT code divides it among the atoms, and another division would give other shares.", "zero_of_the_shifts": "The blank only adds HfO₂ to HfO₂, which should shift nothing, yet its vacuum step lies 0.26 ± 0.05 V from that of the stack with no layer, for an unknown cause. So the zero of these shifts is unsure by about that much, and those from the blank were mostly more negative than the measured ones. This layer's mean shift is negative from the blank and positive from the stack with no layer, so the calculation doesn't show which way it moves a threshold.", "threshold_shift_of_all_cells_V": {"mean": -0.207, "standard_error": 0.069, "cells": 126, "mean_from_the_stack_with_no_layer": 0.056}, "r2SCAN": {"vacuum_step_hafnia_less_silica_eV": 0.096, "slab_gap_eV": 3.632, "highest_filled_state_shares": {"O": 0.95, "Si": 0.0, "Hf": 0.05, "Ta": 0.0, "Y": 0.0}, "lowest_empty_state_shares": {"O": 0.35, "Si": 0.0, "Hf": 0.09, "Ta": 0.54, "Y": 0.01}, "threshold_shift_V": -1.735, "largest_force_left_eV_per_angstrom": 0.094, "dopants": {"Ta": {"effective_coordination_number": 5.06, "oxygen_bond_angstrom": 1.944, "share_of_its_oxygens_on_Si": 0.11, "share_of_its_oxygens_on_Hf": 0.82}, "Y": {"effective_coordination_number": 5.65, "oxygen_bond_angstrom": 2.295, "share_of_its_oxygens_on_Si": 0.38, "share_of_its_oxygens_on_Hf": 0.69}}, "Si_O_Si_bridges": 44, "oxygens_on_one_Si": 8, "O_O_bonds": 0}, "HSE06_on_that_structure": {"vacuum_step_hafnia_less_silica_eV": 0.102, "slab_gap_eV": 4.694}, "structure_from_the_learned_potentials": {"cell_angstrom": [10.5, 10.5, 30.0], "elements": "O O Si O Si O Si O O O O Si O Si O O Si O O O O O O Si O O O O Si O O O Si Si Si O O Si O O Si O Si O O Si Si O O Si O Si Si O Si Si O O O O O O O O O O O Si O O Si Si O O Hf Hf O O O Hf Hf O O O O Hf Hf O Hf O Hf Hf O O O O O O O Hf Hf O O O O O O O O O Hf Hf O O O Hf Hf O O Hf O Hf O O O O Hf O Hf Hf O Hf Hf O O O O O Hf O Hf O O O O Ta Ta O Ta O O O O Y O O Y Ta O O O O Ta O O O O O Ta O", "tags": "00001100111011010101000000110000100001011011001110101111010001100100101011122122111212212221211121221111211112211212122221222111222112221212122111111111111111111111111111", "positions_angstrom": [[2.664, 7.051, 7.712], [5.564, 3.476, 8.184], [6.219, 0.589, 7.214], [2.446, 10.055, 9.124], [2.372, 5.087, 13.754], [6.676, 0.639, 11.072], [6.163, 3.412, 6.683], [1.375, 8.033, 5.68], [6.803, 9.834, 13.542], [5.848, 5.117, 11.685], [10.26, 7.525, 12.475], [8.824, 4.387, 7.501], [5.664, 2.905, 12.958], [5.8, 3.524, 11.459], [7.292, 1.156, 8.326], [0.63, 5.445, 10.992], [5.41, 6.345, 6.19], [4.269, 6.871, 10.156], [6.736, 7.254, 5.881], [0.307, 10.013, 10.398], [0.376, 8.959, 7.931], [8.032, 5.595, 8.181], [9.531, 3.603, 8.742], [0.558, 3.048, 8.764], [3.46, 4.846, 8.762], [6.916, 9.828, 6.479], [3.961, 4.998, 14.14], [7.03, 3.044, 10.488], [0.179, 8.973, 6.333], [4.008, 6.889, 5.496], [3.392, 2.081, 8.784], [5.607, 4.732, 5.866], [0.821, 3.974, 11.589], [7.649, 8.38, 6.671], [3.836, 6.4, 8.64], [9.908, 4.815, 6.361], [5.872, 1.86, 6.217], [9.877, 0.392, 11.287], [5.21, 6.528, 7.788], [1.363, 7.779, 10.172], [9.695, 2.251, 13.365], [7.77, 8.082, 8.282], [5.533, 6.623, 11.165], [9.395, 7.034, 10.03], [9.162, 8.438, 6.034], [3.307, 0.58, 8.162], [8.026, 6.842, 9.234], [0.096, 1.137, 12.54], [10.014, 3.604, 12.494], [0.934, 4.253, 6.255], [2.142, 4.041, 12.522], [4.21, 3.451, 9.048], [7.475, 1.558, 9.939], [8.739, 9.926, 11.974], [1.14, 9.16, 9.34], [7.426, 0.355, 12.517], [0.987, 2.714, 5.634], [4.458, 3.276, 10.627], [1.383, 4.032, 7.785], [1.86, 5.415, 5.622], [4.829, 0.07, 7.91], [1.054, 2.997, 10.302], [8.156, 1.696, 13.14], [2.594, 0.757, 6.707], [7.766, 3.491, 6.702], [9.947, 2.516, 14.94], [0.278, 0.039, 5.826], [2.464, 6.873, 6.092], [6.924, 6.99, 10.417], [0.528, 1.597, 8.015], [0.196, 6.979, 10.992], [1.073, 1.298, 6.485], [7.656, 3.616, 20.42], [10.11, 6.844, 20.863], [9.03, 5.178, 20.273], [2.471, 8.696, 24.084], [1.0, 8.699, 22.69], [9.532, 10.428, 20.577], [8.971, 8.707, 22.483], [2.473, 1.694, 24.083], [6.108, 6.974, 19.104], [9.527, 8.525, 14.871], [4.77, 5.415, 18.832], [1.325, 10.447, 24.504], [2.181, 9.157, 18.298], [2.472, 5.192, 24.081], [10.388, 3.445, 22.968], [4.932, 3.71, 20.853], [7.725, 5.198, 24.068], [3.77, 6.945, 24.453], [5.135, 6.946, 22.978], [3.187, 8.835, 20.208], [3.768, 10.445, 24.458], [7.159, 6.773, 14.77], [7.076, 9.005, 19.597], [1.438, 7.674, 16.078], [8.972, 1.696, 22.486], [6.94, 1.486, 19.054], [1.003, 5.195, 22.685], [5.132, 10.446, 22.98], [3.563, 5.454, 20.457], [9.465, 5.992, 16.065], [9.815, 8.554, 18.65], [4.784, 8.479, 18.55], [3.717, 8.7, 22.497], [5.012, 7.001, 20.869], [7.682, 6.674, 20.348], [1.634, 9.974, 20.58], [2.176, 0.48, 16.235], [6.247, 8.697, 22.684], [5.136, 3.445, 22.977], [0.576, 10.301, 18.912], [9.777, 1.84, 18.774], [6.249, 1.694, 22.691], [10.189, 4.644, 18.54], [10.39, 6.946, 22.966], [8.864, 8.812, 16.848], [9.022, 6.95, 24.436], [6.579, 10.444, 24.502], [7.724, 8.698, 24.069], [8.975, 5.198, 22.482], [10.451, 4.186, 16.181], [1.325, 3.446, 24.504], [9.02, 10.449, 24.446], [3.721, 1.693, 22.497], [1.892, 1.502, 18.799], [5.156, 6.667, 14.451], [1.284, 4.766, 14.883], [7.726, 1.695, 24.073], [10.387, 10.449, 22.97], [3.769, 3.442, 24.453], [2.886, 9.123, 16.409], [8.583, 1.821, 20.396], [6.249, 5.198, 22.683], [6.58, 3.45, 24.498], [1.327, 6.944, 24.499], [2.438, 7.038, 20.285], [9.02, 3.448, 24.439], [8.84, 8.415, 20.416], [3.721, 5.192, 22.497], [5.889, 3.607, 19.192], [1.003, 1.697, 22.688], [6.581, 6.948, 24.497], [7.166, 5.096, 18.347], [1.972, 9.347, 14.216], [5.298, 3.204, 14.826], [0.922, 7.935, 14.314], [10.169, 3.331, 20.807], [3.089, 1.816, 17.185], [5.952, 4.852, 15.633], [7.42, 7.309, 17.382], [9.918, 10.485, 16.99], [9.051, 1.384, 10.299], [8.089, 8.085, 13.252], [6.458, 2.094, 15.608], [1.492, 3.32, 17.224], [8.305, 1.507, 16.82], [7.666, 5.583, 16.475], [7.275, 10.04, 17.145], [4.376, 0.248, 17.433], [4.339, 7.955, 15.581], [8.42, 3.771, 16.566], [0.861, 3.2, 19.126], [4.858, 10.362, 20.383], [3.672, 2.597, 15.473], [4.502, 2.738, 18.077], [5.471, 7.417, 12.577], [2.169, 4.058, 20.032], [5.78, 10.213, 18.74], [2.139, 6.661, 13.416]]}, "structure_after_r2SCAN": {"cell_angstrom": [10.5, 10.5, 30.0], "elements": "O O Si O Si O Si O O O O Si O Si O O Si O O O O O O Si O O O O Si O O O Si Si Si O O Si O O Si O Si O O Si Si O O Si O Si Si O Si Si O O O O O O O O O O O Si O O Si Si O O Hf Hf O O O Hf Hf O O O O Hf Hf O Hf O Hf Hf O O O O O O O Hf Hf O O O O O O O O O Hf Hf O O O Hf Hf O O Hf O Hf O O O O Hf O Hf Hf O Hf Hf O O O O O Hf O Hf O O O O Ta Ta O Ta O O O O Y O O Y Ta O O O O Ta O O O O O Ta O", "tags": "00001100111011010101000000110000100001011011001110101111010001100100101011122122111212212221211121221111211112211212122221222111222112221212122111111111111111111111111111", "positions_angstrom": [[2.664, 7.051, 7.712], [5.564, 3.476, 8.184], [6.219, 0.589, 7.214], [2.446, 10.055, 9.124], [2.342, 5.025, 13.622], [6.688, 0.636, 11.051], [6.163, 3.412, 6.683], [1.375, 8.033, 5.68], [6.824, 9.725, 13.464], [5.893, 5.12, 11.592], [10.229, 7.407, 12.301], [8.824, 4.387, 7.501], [5.745, 2.898, 12.892], [5.847, 3.52, 11.411], [7.292, 1.156, 8.326], [0.634, 5.331, 10.862], [5.41, 6.345, 6.19], [4.322, 6.896, 10.119], [6.736, 7.254, 5.881], [0.308, 9.897, 10.391], [0.376, 8.959, 7.931], [8.032, 5.595, 8.181], [9.531, 3.603, 8.742], [0.558, 3.048, 8.764], [3.46, 4.846, 8.762], [6.916, 9.828, 6.479], [3.927, 4.921, 13.989], [7.078, 3.04, 10.445], [0.179, 8.973, 6.333], [4.008, 6.889, 5.496], [3.392, 2.081, 8.784], [5.607, 4.732, 5.866], [0.798, 3.887, 11.536], [7.649, 8.38, 6.671], [3.836, 6.4, 8.64], [9.908, 4.815, 6.361], [5.872, 1.86, 6.217], [9.886, 0.327, 11.226], [5.21, 6.528, 7.788], [1.455, 7.708, 10.107], [9.736, 2.159, 13.301], [7.77, 8.082, 8.282], [5.591, 6.632, 11.104], [9.522, 6.999, 9.838], [9.162, 8.438, 6.034], [3.307, 0.58, 8.162], [8.082, 6.844, 9.209], [0.125, 1.063, 12.461], [9.971, 3.527, 12.418], [0.934, 4.253, 6.255], [2.111, 3.912, 12.456], [4.21, 3.451, 9.048], [7.499, 1.541, 9.93], [8.73, 9.871, 11.878], [1.176, 9.109, 9.325], [7.438, 0.284, 12.481], [0.987, 2.714, 5.634], [4.486, 3.265, 10.614], [1.383, 4.032, 7.785], [1.86, 5.415, 5.622], [4.829, 0.07, 7.91], [1.056, 2.893, 10.276], [8.191, 1.588, 13.153], [2.594, 0.757, 6.707], [7.766, 3.491, 6.702], [10.05, 2.394, 14.85], [0.278, 0.039, 5.826], [2.464, 6.873, 6.092], [7.048, 7.007, 10.455], [0.528, 1.597, 8.015], [0.263, 6.881, 10.865], [1.073, 1.298, 6.485], [7.537, 3.388, 20.112], [9.97, 6.626, 20.469], [8.84, 4.991, 19.886], [2.329, 8.488, 23.702], [0.859, 8.491, 22.308], [9.456, 10.236, 20.234], [8.829, 8.499, 22.101], [2.331, 1.486, 23.701], [6.001, 6.821, 18.787], [9.497, 8.381, 14.604], [4.735, 5.222, 18.468], [1.183, 10.239, 24.122], [2.108, 8.991, 17.97], [2.33, 4.984, 23.699], [10.247, 3.237, 22.586], [4.816, 3.492, 20.46], [7.584, 4.989, 23.686], [3.628, 6.736, 24.072], [4.993, 6.738, 22.596], [3.102, 8.6, 19.858], [3.627, 10.237, 24.077], [7.196, 6.548, 14.494], [6.978, 8.837, 19.246], [1.461, 7.515, 15.832], [8.83, 1.488, 22.104], [6.829, 1.301, 18.728], [0.862, 4.986, 22.303], [4.991, 10.238, 22.598], [3.464, 5.248, 20.07], [9.439, 5.966, 15.938], [9.738, 8.366, 18.315], [4.682, 8.309, 18.182], [3.576, 8.492, 22.116], [4.847, 6.84, 20.496], [7.53, 6.525, 20.075], [1.546, 9.747, 20.241], [2.067, 0.343, 15.958], [6.105, 8.489, 22.302], [4.994, 3.237, 22.595], [0.507, 10.095, 18.587], [9.679, 1.657, 18.417], [6.107, 1.486, 22.309], [10.143, 4.453, 18.21], [10.248, 6.738, 22.584], [8.785, 8.641, 16.553], [8.88, 6.741, 24.054], [6.437, 10.236, 24.12], [7.582, 8.489, 23.687], [8.833, 4.99, 22.101], [10.424, 4.146, 16.048], [1.183, 3.238, 24.122], [8.878, 10.241, 24.064], [3.579, 1.485, 22.115], [1.808, 1.32, 18.516], [5.164, 6.531, 14.293], [1.248, 4.787, 14.759], [7.585, 1.487, 23.692], [10.245, 10.241, 22.589], [3.627, 3.234, 24.071], [2.886, 9.019, 16.131], [8.471, 1.605, 20.039], [6.107, 4.989, 22.301], [6.438, 3.242, 24.117], [1.186, 6.735, 24.117], [2.325, 6.81, 19.83], [8.878, 3.24, 24.057], [8.732, 8.223, 20.066], [3.579, 4.984, 22.115], [5.827, 3.419, 18.849], [0.861, 1.489, 22.307], [6.439, 6.74, 24.115], [7.228, 4.938, 18.126], [1.966, 9.222, 13.982], [5.206, 3.112, 14.723], [0.905, 7.816, 14.106], [10.034, 3.131, 20.446], [2.971, 1.692, 16.863], [5.855, 4.76, 15.53], [7.274, 7.179, 17.088], [9.862, 10.287, 16.645], [9.078, 1.339, 10.246], [8.05, 7.951, 13.009], [6.348, 1.973, 15.48], [1.496, 3.187, 16.981], [8.306, 1.345, 16.468], [7.644, 5.467, 16.223], [7.221, 9.906, 16.828], [4.278, 0.086, 17.093], [4.361, 7.849, 15.347], [8.387, 3.671, 16.202], [0.784, 2.977, 18.865], [4.766, 10.17, 20.029], [3.526, 2.443, 15.128], [4.46, 2.588, 17.666], [5.501, 7.424, 12.494], [2.07, 3.83, 19.796], [5.689, 10.054, 18.386], [2.119, 6.562, 13.148]]}, "run_times": ["melt and quench of 2 cells with the learned potential PET-MAD, 64 runs (170 atoms): 2,291 to 6,774 s each on 4 vCPUs (AMD EPYC, Intel Xeon).", "r²SCAN relaxation, 128 runs (170 atoms): 118 to 1,296 s each on 16 vCPUs (AMD EPYC, Intel Xeon).", "HSE06 single point, 4 runs (170 atoms): 442 to 1,157 s each on 16 vCPUs (AMD EPYC)."]}